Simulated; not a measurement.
{"formula": "CaO2", "space_group": "Pna2_1", "property": "spin–orbit splittings at the band edges", "method": {"name": "r²SCAN with spin–orbit coupling", "program": "dft", "known_error": "In our tests on 11 semiconductors with no atom heavier than tellurium, r²SCAN's split-off energies were typically 5% under the measured ones (in Carrier and Wei, arXiv:cond-mat/0403409), while its gaps are usually too narrow, and its spin splittings have had only one test against measurement (Sakano et al., arXiv:1205.3005)."}, "notes": ["The bands, and so the gap, were made self-consistent with spin–orbit coupling, with no atom moved.", "Coordinates of k are in the reciprocal axes of the conventional cell.", "The remaining notes are on the crystal's structure and ground state.", "The gap in r²SCAN is typically 20 to 30% too narrow, by our tests."], "values": {"r²SCAN_gap_without_the_coupling_eV": 4.21, "r²SCAN_gap_with_the_coupling_eV": 4.2, "valence_top_at": "near k = (0.5, 0.43, 0.4)", "conduction_bottom_at": "near k = (0.5, 0.31, 0.38)", "valence_spin_splitting_meV": 2, "conduction_spin_splitting_meV": 2}, "structure": {"cell": {"a": 7.035, "b": 3.581, "c": 5.908}, "sites": [["Ca", "4a", 0.1264, 0.1534, 0], ["O", "4a", 0.081, 0.3492, 0.3933], ["O", "4a", 0.1653, 0.1592, 0.5946]], "relaxed_in": "r²SCAN", "starting_structure": "a calculated one from the Open Quantum Materials Database"}, "ground_state": {"method": "r²SCAN", "program": "dft", "energy_above_hull_meV_per_atom": 0, "magnetic_order": "none"}, "notes_on_the_results": {"notes": ["Without the coupling, neither edge is a threefold level that lies clear of the other bands, so no split-off energy is given.", "Spins at the valence edge: the band's two branches lie 1.7 meV apart. The edge lies 0.165 Å⁻¹ from the zone-boundary point k = (0.5, 0.5, 0.5), where time reversal makes them meet, and 33 meV higher than the band there. That is more than the splitting, so the edge has been moved by something else, and no linear coefficient describes it.", "Spins at the conduction edge: the band's two branches lie 1.5 meV apart. The edge is a valley away from the k-points at which time reversal makes them meet, so it has no linear coefficient."]}, "run_times": {"this_property": ["r²SCAN+SOC single point with band energies (12 atoms, 60 k-points, with a search for the band edges over many further k-points): 20 s on 16 vCPUs (AMD EPYC)."]}}